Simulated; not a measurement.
{"formula": "Li4CoFe3(PO4)4", "space_group": "Pm", "property": "band gap", "method": {"name": "HSE06, without phonons or spin–orbit coupling", "program": "dft", "known_error": "In our tests on 44 magnetic insulators of 3d metals, HSE06 missed the measured gap, mostly an edge of absorption, by 0.7 eV on average, and was usually too wide."}, "notes": ["The least direct gap is taken within one spin.", "Excitations within a partly filled d shell can absorb light far below this gap.", "Coordinates of k are in the reciprocal axes of the conventional cell.", "The remaining notes are on the crystal's structure and ground state.", "r²SCAN+U can choose the wrong magnetic order, or give one to a crystal that really has none."], "structure": {"cell": {"a": 4.692, "b": 5.99, "c": 10.281, "beta": 90.09}, "sites": [["Li", "2c", 0, 0.2509, 0], ["Li", "2c", 0.4988, 0.2507, 0.4963], ["Co", "1a", 0.5197, 0, 0.2162], ["Fe", "1a", 0.9708, 0, 0.7178], ["Fe", "1b", 0.0284, 0.5, 0.2789], ["Fe", "1b", 0.4716, 0.5, 0.7804], ["P", "1a", 0.0811, 0, 0.4029], ["P", "1a", 0.4166, 0, 0.9063], ["P", "1b", 0.5847, 0.5, 0.0933], ["P", "1b", 0.9158, 0.5, 0.592], ["O", "1a", 0.2056, 0, 0.5415], ["O", "1a", 0.2902, 0, 0.0447], ["O", "1a", 0.7411, 0, 0.905], ["O", "1a", 0.7568, 0, 0.3992], ["O", "1b", 0.2405, 0.5, 0.5933], ["O", "1b", 0.26, 0.5, 0.0935], ["O", "1b", 0.7116, 0.5, 0.9549], ["O", "1b", 0.7889, 0.5, 0.4538], ["O", "2c", 0.2175, 0.2034, 0.3317], ["O", "2c", 0.2832, 0.2041, 0.8347], ["O", "2c", 0.7176, 0.2948, 0.1644], ["O", "2c", 0.7829, 0.2957, 0.6635]], "relaxed_in": "r²SCAN+U (U = 2.3 eV on Co and 2.5 eV on Fe)", "starting_structure": "a calculated one from the Materials Project"}, "values": {"band_gap_eV": 3.41, "gap_type": "between opposite spins", "valence_top_at": "zone-boundary point k = (0.5, 0.5, 0)", "conduction_bottom_at": "zone-boundary point k = (0, 0, 0.5)", "least_direct_gap_eV": 3.52, "least_direct_gap_at": "zone-boundary point k = (0.5, 0, 0)", "sizes_of_the_largest_moments_within_atomic_spheres_μB": {"Fe": 3.46, "Co": 2.64}}, "ground_state": {"method": "r²SCAN+U", "program": "dft", "energy_above_hull_meV_per_atom": 1, "band_gap_eV": 2.55, "magnetic_order": "ferrimagnetic"}, "notes_on_the_results": {"notes": ["The valence top is in the minority spin, and the conduction bottom in the other."]}, "run_times": {"this_property": ["HSE06 single point with band energies (28 atoms, 30 k-points, bands at 6 k-points, spin-polarised): 97 s on 16 vCPUs (Intel Xeon)."]}}